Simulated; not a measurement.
{"formula": "TlCrOsO6", "space_group": "P312", "property": "relaxed structure and formation energy", "method": {"name": "r²SCAN", "program": "dft", "known_error": "On oxides and halides in our tests, it missed measured formation enthalpies by 0.07 eV per atom and volumes by 1% on average. Its competing phases and elements may have used any of our builds. Put on one zero, their energies agreed within 0.13 meV per atom in nine of ten, but about one magnetic run in fifty ended in another state."}, "notes": ["A learned potential took the relaxation's first steps, and DFT finished it. No distortion of lower symmetry was looked for, except any that an order of spins or orbitals brings, so the crystal may be unstable against one.", "The values with spin–orbit coupling rest on a further run, with no atom moved and the spins started along c. All the others leave it out.", "The hull is built from a list of measured and predicted phases of these elements, in the same method. Most of those were relaxed by a learned potential and then loosely by DFT, which in a few left the potential's cell as it was.", "In our tests the cohesive energies of 22 transition metals missed by 0.4 eV per atom on average, and a compound carries its elements' errors in proportion.", "Without spin–orbit coupling, which lowers free atoms of Tl, Pb, Bi and Po, the cohesive energy is too high.", "The states at the Fermi level are averaged over about 0.1 eV.", "Our list of phases has no other structure of this formula, so none was compared.", "A non-collinear magnetic order, of which none was calculated, may be lower.", "Without a U, r²SCAN can turn an insulating oxide or halide with moments into a metal.", "The magnetic orders were compared without spin–orbit coupling, which is strong on Os, and can change which is lowest.", "r²SCAN can give a metal moments that are too large, or that the real one lacks, and can choose the wrong order."], "values": {"formation_energy_eV_per_atom": -1.361, "energy_above_hull_meV_per_atom": 94, "cohesive_energy_eV_per_atom": 4.78, "band_gap_eV": 0.0, "states_at_fermi_level_per_eV_per_atom": 0.33, "unenhanced_sommerfeld_coefficient_mJ_per_K2_per_mol_of_atoms": 0.77, "density_g_per_cm3": 8.4, "volume_Å3_per_atom": 11.92, "magnetic_order": "antiferromagnetic", "kind_of_order_is_decided_in_this_method": true, "net_moment_μB_per_formula_unit": 0.0, "formation_energy_with_spin_orbit_eV_per_atom": -1.353, "band_gap_with_spin_orbit_eV": 0.0, "states_at_fermi_level_with_spin_orbit_per_eV_per_atom": 0.31, "dimensions_of_bonding": 3, "is_polar": false, "nearest_neighbours_Å": {"Os–O": 1.92, "Cr–O": 1.94, "Tl–O": 2.31}, "neighbours": {"Tl": "6 O at 2.31 Å [TlO₆ octahedron]", "Cr": "6 O at 1.94 Å [CrO₆ octahedron, angles 80 to 94°]", "Os": "6 O at 1.92 Å [OsO₆ octahedron, angles 81 to 94°]", "O": "1 Os at 1.92 Å, 1 Cr at 1.94 Å (Os–O–Cr 100°) and 1 Tl at 2.31 Å"}, "shortest_distances_of_other_pairs_Å": {"Cr–Os": 2.95, "Tl–Cr": 3.79, "Tl–Os": 3.79}, "lowest_mixture_of_other_formulas": [{"formula": "Tl2CrO4", "space_group": "C2/m", "share_of_atoms": 0.333, "formation_energy_eV_per_atom": -1.543, "structure_is_from": "the Materials Project"}, {"formula": "Cr2OsO6", "space_group": "P4_2/mnm", "share_of_atoms": 0.286, "formation_energy_eV_per_atom": -1.879, "structure_is_from": "our own calculations"}, {"formula": "OsO4", "space_group": "C2/c", "share_of_atoms": 0.238, "formation_energy_eV_per_atom": -1.023, "structure_is_from": "the Materials Project"}, {"formula": "TlOs2O6", "space_group": "R-3m", "share_of_atoms": 0.143, "formation_energy_eV_per_atom": -1.128, "structure_is_by_analogy": true}], "energy_above_that_mixture_meV_per_atom": 94}, "structure": {"cell": {"a": 5.109, "c": 4.747}, "sites": [["Tl", "1a", 0, 0, 0], ["Cr", "1d", "1/3", "2/3", 0.5], ["Os", "1f", "2/3", "1/3", 0.5], ["O", "6l", 0.3723, 0.0028, 0.7212]], "relaxed_in": "r²SCAN", "before_relaxation": {"source": "a calculated one from the Alexandria database", "space_group": "P312", "cell": {"a": 5.233, "c": 5.256}, "sites": [["Tl", "1a", 0, 0, 0], ["Cr", "1d", "1/3", "2/3", 0.5], ["Os", "1f", "2/3", "1/3", 0.5], ["O", "6l", 0.392, 0.0139, 0.7042]]}}, "notes_on_the_results": {"notes": ["Through its 6 O, Tl shares corners with 6 Cr and 6 Os. Through its 6 O, Cr shares edges with 3 Os, and corners with 6 Tl. Through its 6 O, Os shares edges with 3 Cr, and corners with 6 Tl.", "The formation energy is relative to hcp Tl, antiferromagnetic bcc Cr, hcp Os and O₂ molecules.", "In its magnetic order, a distortion strains the crystal by up to 0.5% and shifts atoms by up to 0.01 Å, which is averaged out in the structure that is given. Before that averaging, Cr has 6 O (4 at 1.93 and 2 at 1.95 Å)."]}, "run_times": {"relaxation_and_ground_state": ["The learned potential PET-OMat, first guess at the structure, which DFT may not use (9 atoms): 10 s on 4 vCPUs (AMD EPYC).", "r²SCAN single point, 19 runs: from 14 s (9 atoms, 7×7×7 k-mesh, light settings) to 44 s (9 atoms, 384 k-points, spin-polarised, light settings) on 4 vCPUs (Intel Xeon), summing to 9.7 min.", "r²SCAN single point, 13 runs (spin-polarised): from 12 s (18 atoms, 196 k-points, light settings) to 2.2 min (18 atoms, 500 k-points) on 16 vCPUs, summing to 7.0 min.", "r²SCAN relaxation, 10 runs: from 10 s (9 atoms, 448 k-points, 4 steps) to 1.8 min (18 atoms, 180 k-points, spin-polarised, 11 steps) on 16 vCPUs, summing to 8.5 min.", "r²SCAN single point with band energies (18 atoms, 500 k-points, bands at 301 k-points, spin-polarised): 2.3 min on 16 vCPUs (Intel Xeon).", "r²SCAN single point with density of states (18 atoms, 108 k-points, 864-point k-mesh for the density of states, spin-polarised): 42 s on 16 vCPUs (Intel Xeon).", "r²SCAN+SOC single point with density of states (18 atoms, 108 k-points, 864-point k-mesh for the density of states): 69 s on 16 vCPUs (Intel Xeon).", "Together these used 5.9 vCPU-hours."]}}